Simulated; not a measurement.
{"formula": "CaAg2GeS4", "space_group": "I-42m", "property": "effective masses", "method": {"name": "r²SCAN without spin–orbit coupling or phonons, as the bare bands' conductivity masses, averaged over each edge's carriers at 300 K", "program": "The DFT code and BoltzTraP2 26.3.1"}, "notes": ["A carrier's mass is the harmonic mean over directions.", "The distance to the next band is the least at one k-point, among the states within 0.1 eV of the edge.", "Coordinates of k are in the reciprocal axes of the conventional cell.", "The remaining notes are on the crystal's structure and ground state.", "r²SCAN puts Cu's and Ag's filled d levels too high, so such a compound's gap is typically 0.6 to 1.1 eV too narrow, and can close."], "caution": "Some of these results are doubtful; see the notes after them.", "values": {"electron_mass_mₑ": 0.25, "electron_masses_by_direction_mₑ": {"in the ab plane": 0.2, "along c": 0.45}, "electron_density_of_states_mass_mₑ": 0.26, "effective_density_of_conduction_states_at_300_K_per_cm3": 3.3e+18, "conduction_bottom_at": "Γ", "distance_to_the_next_conduction_band_eV": 1.3, "hole_mass_mₑ": 0.42, "hole_masses_by_direction_mₑ": {"in the ab plane": 0.31, "along c": 1.7}, "hole_density_of_states_mass_mₑ": 0.53, "effective_density_of_valence_states_at_300_K_per_cm3": 9.7e+18, "valence_top_at": "zone-boundary point k = (0, 0, 1)", "distance_to_the_next_valence_band_eV": 1.86}, "structure": {"cell": {"a": 6.976, "c": 7.118}, "sites": [["Ag", "4d", 0, 0.5, 0.25], ["Ca", "2a", 0, 0, 0], ["Ge", "2b", 0, 0, 0.5], ["S", "8i", 0.1832, 0.1832, 0.3193]], "relaxed_in": "r²SCAN", "starting_structure": "a calculated one from the Open Quantum Materials Database"}, "ground_state": {"method": "r²SCAN", "program": "dft", "energy_above_hull_meV_per_atom": 37, "magnetic_order": "none"}, "notes_on_the_results": {"notes": ["The gap of these bands, 0.45 eV, is well under HSE06's with spin–orbit coupling, 1.03, so a light band's mass is probably too light."], "on_the_method": {"known_error": "These bands' gap is far from HSE06's, which our tests don't cover, and a light band's mass can then be off by a factor of two or more."}}, "run_times": {"this_property": ["r²SCAN single point with band energies, 4 runs (8 atoms, 5×5×5 k-mesh): from 14 s (bands at 40 k-points) to 21 s (bands at 134 k-points) on 4 vCPUs (AMD EPYC), summing to 67 s.", "r²SCAN single point with band energies, 2 runs (8 atoms, 5×5×5 k-mesh, bands at 320 k-points): 11 to 15 s each on 16 vCPUs (AMD EPYC).", "BoltzTraP2, band interpolation and Boltzmann transport (8 atoms, 2 bands, 352 irreducible k-points): 12 s on 4 vCPUs (AMD EPYC).", "Together these used 12 vCPU-minutes."]}}